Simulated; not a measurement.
{"formula": "TiF3", "space_group": "Cmmm", "property": "a calculation that gave no result", "of": {"calculation": "the dielectric response"}, "method": {"name": "the dielectric response, for the crystal as relaxed in r²SCAN+U (U = 1.4 eV on Ti)", "program": "dft"}, "notes": ["Perturbation theory here doesn't take r²SCAN+U with spin. So this calculation moves atoms for the vibrations and the Born charges, and takes the electronic permittivity from HSE06, or failing that from PBEsol. It also repeats the whole in PBEsol, for comparison.", "The remaining notes are on the crystal's structure and ground state.", "In our tests on five chlorides and bromides, the gap in r²SCAN with a U was up to 1.5 eV too narrow. We have tested no fluoride, whose gap may be several eV too narrow.", "r²SCAN+U can choose the wrong magnetic order, or give one to a crystal that really has none.", "A U can give moments to a compound with one d electron that really has none, as it does the metal SrVO₃, and VO₂, whose ions really pair.", "With a U, an order of the d orbitals can distort a crystal far more than it really does."], "structure": {"cell": {"a": 5.422, "b": 5.707, "c": 3.971}, "sites": [["Ti", "2a", 0, 0, 0], ["F", "2d", 0, 0, 0.5], ["F", "4e", 0.25, 0.25, 0]], "relaxed_in": "r²SCAN+U (U = 1.4 eV on Ti)", "starting_structure": "a calculated one from the Materials Project"}, "ground_state": {"method": "r²SCAN+U", "program": "dft", "energy_above_hull_meV_per_atom": 19, "magnetic_order": "antiferromagnetic"}, "notes_on_the_results": {"notes": ["The electrons did not reach self-consistency.", "The remaining notes are on the crystal's structure and ground state.", "The crystal's relaxation began in space group Pm-3m with 4 atoms in the primitive cell, and didn't keep that symmetry.", "The crystal lies 19 meV per atom above another structure of this formula, one from the Materials Project in space group C2/c."]}, "run_times": {"this_calculation": ["r²SCAN+U finite-difference Γ-point phonons with their ground state (8 atoms, 192 k-points, spin-polarised): 4.7 min on 16 vCPUs (AMD EPYC).", "r²SCAN+U single point with Berry-phase polarisation, 2 runs (8 atoms, 7×7×7 k-mesh, spin-polarised): 60 to 81 s each on 4 vCPUs (AMD EPYC).", "r²SCAN+U single point with Berry-phase polarisation, 2 runs (8 atoms, 7×7×7 k-mesh, spin-polarised): 30 to 82 s each on 16 vCPUs (AMD EPYC).", "r²SCAN+U single point with Berry-phase polarisation, with its SCF unconverged, 2 runs (8 atoms, 7×7×7 k-mesh, spin-polarised): 1.7 to 3.1 min each on 16 vCPUs (AMD EPYC).", "Together these used 3.2 vCPU-hours."]}}